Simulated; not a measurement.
{"formula": "YSi4B18C", "space_group": "C2/m", "property": "spin–orbit splittings at the band edges", "method": {"name": "r²SCAN with spin–orbit coupling", "program": "dft", "known_error": "In our tests on 11 semiconductors with no atom heavier than tellurium, r²SCAN's split-off energies were typically 5% under the measured ones (in Carrier and Wei, arXiv:cond-mat/0403409), while its gaps are usually too narrow, and its spin splittings have had only one test against measurement (Sakano et al., arXiv:1205.3005)."}, "notes": ["The bands, and so the gap, were made self-consistent with spin–orbit coupling, with no atom moved.", "The crystal has an inversion, which with time reversal keeps every level twofold, so no band's spins are split.", "Coordinates of k are in the reciprocal axes of the conventional cell.", "The remaining notes are on the crystal's structure and ground state.", "In an intermetallic compound, boride, carbide or silicide of a transition metal, the gap in r²SCAN can be too wide as well as too narrow."], "structure": {"cell": {"a": 12.274, "b": 10.001, "c": 7.886, "beta": 104.95}, "sites": [["Y", "4e", 0.25, 0.25, 0], ["Si", "4i", 0.0711, 0, 0.9276], ["Si", "4i", 0.2354, 0, 0.1615], ["Si", "8j", 0.0384, 0.193, 0.7551], ["B", "4i", 0.3763, 0, 0.0631], ["B", "4i", 0.4877, 0, 0.7697], ["B", "8j", 0.0342, 0.3564, 0.9127], ["B", "8j", 0.1091, 0.4105, 0.1274], ["B", "8j", 0.1185, 0.2044, 0.3947], ["B", "8j", 0.1423, 0.3704, 0.4879], ["B", "8j", 0.1577, 0.219, 0.6248], ["B", "8j", 0.1965, 0.3239, 0.3024], ["B", "8j", 0.2125, 0.0851, 0.5222], ["B", "8j", 0.2386, 0.1537, 0.3271], ["C", "4i", 0.4482, 0, 0.551]], "relaxed_in": "r²SCAN", "starting_structure": "a guess, made by putting other elements into another crystal's structure, and relaxing or resizing it with learned potentials"}, "values": {"r²SCAN_gap_without_the_coupling_eV": 1.63, "r²SCAN_gap_with_the_coupling_eV": 1.64, "valence_top_at": "near k = (0.5, 0.04, −0.21)", "conduction_bottom_at": "Γ", "valence_spin_splitting_meV": 0, "valence_spin_splitting_coefficient_α_eV_Å": 0, "conduction_spin_splitting_meV": 0, "conduction_spin_splitting_coefficient_α_eV_Å": 0}, "ground_state": {"method": "r²SCAN", "program": "dft", "energy_above_hull_meV_per_atom": 2, "magnetic_order": "none"}, "notes_on_the_results": {"notes": ["Without the coupling, neither edge is a threefold level that lies clear of the other bands, so no split-off energy is given."]}, "run_times": {"this_property": ["r²SCAN+SOC single point with band energies (48 atoms, 24 k-points, with a search for the band edges over many further k-points): 25 s on 16 vCPUs (AMD EPYC)."]}}